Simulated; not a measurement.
{"formula": "MgZnF4", "space_group": "C2/m", "property": "one free layer's structure and bands, and the energy to peel it off the crystal", "method": {"name": "r²SCAN+rVV10, with HSE06 for the gap that is marked so", "program": "dft", "known_error": "In our tests its exfoliation energies lay within the wide scatter of measurements for three crystals and 35% under the one measurement for a fourth, the gaps of 11 monolayers were on average a fifth narrower than tunnelling spectra give on a substrate (which itself narrows them), and the ionisation energies of three dichalcogenides were within 0.15 eV of the usual values on a substrate, so that with the narrow gaps their affinities came out 0.4 to 0.6 eV too large, while wide-gap BN's ionisation energy was 1.5 eV too small. Those tests were all without HSE06."}, "notes": ["X lies along the layer's a, and Y along its b.", "The layer's values leave out spin–orbit coupling.", "The shortest contact between the crystal's layers is F–F.", "The layer was relaxed with about 14 Å of vacuum between its images, keeping its symmetry, and wasn't tested for distortions or unstable vibrations. Its cell is converged to about 0.3% by its stress, with any steps made between relaxations in fixed cells.", "The space group and the ground state are the bulk crystal's, as are the sizes of the errors in the later notes, though their warnings about the method hold for the layer too.", "The remaining notes are on the crystal's structure and ground state.", "The gap of a halide in r²SCAN+rVV10 is typically 25 to 35% too narrow, by our tests."], "caution": "Some of these results are doubtful; see the notes after them.", "values": {"exfoliation_energy_meV_per_Å2": 14.0, "exfoliation_energy_meV_per_atom": 38, "exfoliation_energy_from_a_better_stacking_meV_per_Å2": 18.7, "layer_band_gap_eV": 6.25, "layer_gap_is_direct": null, "layer_least_direct_gap_eV": 6.27, "layer_least_direct_gap_at": "Γ", "layer_band_gap_hse06_eV": 7.95, "layer_ionisation_energy_eV": 9.33, "layer_electron_affinity_eV": 3.08, "layer_magnetic_order": "none", "layer_thickness_between_outermost_nuclei_Å": 1.92, "layer_strain_when_freed_percent": -0.2, "layer_spacing_in_the_crystal_Å": 4.26, "shortest_contact_between_layers_Å": 2.93}, "structure": {"free_layer": {"layer_group_in_its_standard_setting": "p2/m11", "cell": {"a": 3.079, "b": 5.337, "gamma": 90.0}, "columns": ["element", "x", "y", "height_Å"], "atoms": [["Mg", 0.0, 0.0, 0.0], ["Zn", 0.5, 0.5, 0.0], ["F", 0.0, 0.6722, -0.962], ["F", 0.5, 0.1611, -0.948], ["F", 0.5, 0.8389, 0.948], ["F", 0.0, 0.3278, 0.962]], "relaxed_in": "r²SCAN+rVV10"}, "bulk_crystal": {"cell": {"a": 10.058, "b": 3.084, "c": 5.347, "beta": 122.11}, "sites": [["Mg", "2a", 0, 0, 0], ["Zn", "2d", 0, 0.5, 0.5], ["F", "4i", 0.1121, 0, 0.4399], ["F", "4i", 0.3891, 0, 0.0501]], "relaxed_in": "r²SCAN+rVV10", "starting_structure": "a calculated one from the Alexandria database"}}, "ground_state": {"method": "r²SCAN+rVV10", "program": "dft", "energy_above_hull_meV_per_atom": 122, "magnetic_order": "none"}, "notes_on_the_results": {"notes": ["By an estimate from runs of rigid layers, the crystal would gain 4.7 meV/Å² by sliding its layers to another stacking.", "The layer's gap comes out indirect, with its valence top at Y and its conduction bottom at Γ, but by under 0.1 eV, too little for the method to settle.", "In HSE06, by the DFT code, at the same positions and without spin–orbit coupling, the layer's gap is 7.95 eV, direct or nearly so. The crystal's gap in HSE06 is 7.37 eV.", "The remaining notes are on the crystal's structure and ground state.", "Another structure of this formula, one from Alexandria in space group Pnc2, lies 117 meV per atom below the crystal."]}, "run_times": {"this_property": ["r²SCAN+rVV10 single point, 13 runs (6 atoms): from 4 s (40 k-points, cell with vacuum) to 7 s (280 k-points) on 4 vCPUs (AMD EPYC), summing to 73 s.", "r²SCAN+rVV10 relaxation in a fixed cell, 4 runs (6 atoms, 40 k-points, cell with vacuum, 4 steps): 6 to 10 s each on 4 vCPUs (AMD EPYC), summing to 31 s.", "r²SCAN+rVV10 single point with band energies, 2 runs (6 atoms, 40 k-points, cell with vacuum): 6 s (bands at 20 k-points) and 9 s (bands at 77 k-points) on 4 vCPUs (AMD EPYC).", "HSE06 single point with band energies, 2 runs (6 atoms, bands at 2 k-points): 8 s (72 k-points) and 11 s (18 k-points, cell with vacuum) on 16 vCPUs (AMD EPYC).", "Together these used 13 vCPU-minutes."]}}